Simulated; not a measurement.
{"material": "amorphous As₂₅Sb₅Se₄₁.₃Te₂₈.₇", "family": "chalcogenide glasses", "design": {"Ge": 0, "As": 25, "Sb": 5, "Si": 0, "Ga": 0, "chalcogens": {"Se": 59, "Te": 41}}, "nominal_atomic_percent": {"As": 25, "Sb": 5, "Se": 41.3, "Te": 28.7}, "method": "One small cell of this glass, which a learned potential quenched from the melt. r²SCAN-D3 in the DFT code relaxed the atoms without spin, in a cell whose volume the potential had set, and HSE06 was run on the result. A gap lies between a cell's highest filled and lowest empty levels at Γ. The gap without tail states leaves about four orbitals per hundred atoms out of each band. The formation energy is from the elements' crystals, with no correction. The quench is many orders of magnitude faster than any real melt's, and the glass has no hydrogen or pores, so a deposited film may be denser or lighter. This composition may crystallise or unmix when it is really melted. In tests r²SCAN-D3 lowered the potential's resting cells by 20 to 75 meV/atom, so the potential's structures are approximate. No glass with Sb and without Ge was compared with measurements. In such selenides this potential has given Sb four Se at 2.72 Å, where measured Ge–Ga–Sb–Se glasses have three at 2.58 Å, so this network may be its artefact.", "check_against_measurements": "None of these values has been checked against measurements.", "atoms_in_the_cell": {"As": 20, "Sb": 4, "Se": 33, "Te": 23}, "shows_crystalline_order": false, "formation_energy_ev_per_atom": 0.006, "r2scan_gap_ev": 0.874, "r2scan_gap_without_tail_states_ev": 1.419, "hse06_gap_ev": 1.253, "hse06_gap_without_tail_states_ev": 1.852, "relaxation": {"converged": true, "steps": 21, "energy_change_ev": -2.381, "largest_force_left_ev_per_angstrom": 0.044}, "structure_from_the_learned_potential": {"cubic_cell_side_angstrom": 13.695, "positions_angstrom": {"As": [[4.057, 1.751, 13.24], [12.338, 0.036, 10.556], [7.329, 7.807, 10.703], [9.188, 2.654, 0.337], [11.341, 5.263, 7.34], [10.456, 3.354, 4.136], [10.671, 8.882, 7.822], [4.02, 6.633, 1.91], [12.259, 8.726, 12.684], [6.159, 12.205, 2.885], [4.282, 8.004, 7.313], [13.384, 12.12, 12.165], [12.16, 5.68, 10.828], [8.342, 13.135, 12.455], [4.373, 5.222, 11.789], [11.707, 2.801, 0.366], [1.585, 7.501, 10.795], [6.922, 8.794, 3.441], [5.18, 0.322, 5.425], [8.134, 8.794, 0.022]], "Sb": [[0.949, 4.444, 2.577], [1.946, 3.28, 6.206], [5.725, 4.817, 7.909], [5.166, 0.014, 11.18]], "Se": [[6.354, 4.836, 10.475], [8.053, 10.115, 10.18], [11.721, 8.503, 2.386], [0.454, 5.884, 12.193], [9.091, 0.323, 0.921], [9.452, 11.842, 6.093], [6.561, 7.264, 7.244], [6.386, 0.568, 7.505], [7.003, 0.583, 3.868], [1.296, 1.006, 5.069], [1.813, 2.343, 12.615], [1.769, 6.897, 2.644], [11.519, 11.924, 9.184], [8.758, 9.626, 6.485], [7.537, 1.348, 11.249], [6.192, 12.231, 13.113], [5.993, 8.365, 12.646], [3.64, 0.899, 1.786], [0.088, 4.661, 5.014], [3.357, 5.889, 8.097], [0.522, 0.769, 9.17], [7.947, 7.26, 1.877], [5.125, 3.87, 13.661], [0.455, 9.409, 0.38], [2.724, 12.314, 11.276], [8.155, 10.823, 2.795], [12.177, 8.129, 6.044], [9.199, 7.302, 12.154], [13.312, 5.24, 8.748], [10.283, 3.236, 8.191], [4.285, 9.116, 9.486], [9.798, 6.742, 8.515], [5.203, 11.624, 5.05]], "Te": [[2.534, 3.649, 10.531], [12.102, 5.179, 1.373], [12.655, 0.669, 6.013], [0.411, 9.984, 6.74], [5.976, 10.989, 9.025], [1.953, 12.372, 8.889], [13.267, 9.127, 10.234], [11.513, 3.154, 11.433], [2.481, 12.394, 1.197], [4.64, 9.19, 2.127], [9.415, 13.103, 8.307], [10.384, 7.272, 4.182], [4.356, 1.8, 8.626], [2.608, 8.908, 12.803], [11.808, 10.95, 3.24], [8.373, 3.675, 2.592], [11.073, 11.051, 12.865], [3.936, 3.39, 4.124], [0.007, 13.552, 0.633], [5.076, 5.871, 4.244], [11.151, 0.819, 3.686], [8.749, 2.989, 6.165], [0.72, 10.863, 4.147]]}}, "structure_relaxed_by_dft": {"cubic_cell_side_angstrom": 13.695, "positions_angstrom": {"As": [[3.918, 1.717, 13.055], [12.013, 0.037, 10.605], [7.472, 7.695, 10.874], [8.928, 2.548, 0.205], [11.14, 5.213, 7.317], [10.517, 3.458, 4.069], [10.622, 8.9, 7.724], [4.149, 6.449, 1.778], [12.408, 8.85, 12.945], [5.856, 12.166, 2.925], [4.617, 7.997, 7.556], [13.259, 12.281, 12.248], [12.085, 5.801, 10.759], [8.105, 12.691, 12.655], [4.624, 5.241, 11.852], [11.45, 2.552, 0.068], [1.37, 7.729, 10.597], [6.848, 8.822, 3.493], [4.977, 0.23, 5.511], [8.411, 8.682, 0.18]], "Sb": [[1.046, 4.056, 2.317], [1.877, 3.457, 6.191], [5.856, 4.56, 8.048], [5.306, 13.131, 10.728]], "Se": [[6.557, 4.571, 10.636], [8.582, 9.857, 10.41], [12.083, 8.615, 2.609], [0.348, 6.174, 12.149], [8.871, 0.256, 0.928], [9.41, 11.846, 6.022], [6.728, 7.052, 7.183], [6.067, 0.467, 7.585], [6.773, 0.468, 3.894], [1.324, 1.07, 5.251], [1.667, 2.467, 12.562], [1.772, 6.404, 1.453], [11.196, 11.967, 9.26], [8.748, 9.622, 6.347], [7.765, 0.737, 11.08], [5.745, 12.18, 13.097], [6.243, 8.349, 12.842], [3.605, 1.007, 1.625], [0.386, 4.912, 4.676], [3.596, 5.892, 8.247], [0.127, 1.06, 9.318], [8.029, 7.256, 2.092], [4.931, 3.818, 0.08], [0.784, 9.67, 0.326], [2.63, 11.845, 10.443], [7.904, 10.861, 2.727], [12.277, 7.937, 6.185], [9.433, 7.102, 12.37], [13.133, 5.08, 8.713], [9.82, 3.304, 8.092], [4.96, 8.9, 9.825], [9.738, 6.767, 8.494], [4.815, 11.512, 5.038]], "Te": [[2.571, 3.899, 10.596], [12.161, 4.756, 1.269], [12.58, 0.959, 6.025], [1.037, 10.618, 7.177], [6.651, 10.873, 9.068], [1.92, 13.069, 8.389], [12.972, 9.301, 10.393], [11.679, 3.204, 11.22], [2.378, 12.545, 0.994], [4.361, 9.018, 2.418], [8.941, 12.995, 8.28], [10.75, 7.235, 4.267], [4.153, 2.141, 8.992], [2.711, 9.02, 12.44], [12.147, 11.026, 3.535], [8.467, 3.777, 2.46], [11.12, 11.139, 13.211], [4.353, 3.475, 4.757], [13.679, 0.23, 0.591], [4.502, 6.216, 4.352], [11.195, 0.916, 3.659], [8.519, 3.282, 5.848], [1.03, 11.146, 4.479]]}}, "run_times": ["a learned potential's quench at 0.5 K/ps in LAMMPS, 4 melts to a run, 4 runs (400 to 401 atoms): 5,746 to 7,289 s each on 4 vCPUs (AMD EPYC).", "a learned potential's quench of 6 small cells in LAMMPS (80 atoms): 158 s on 4 vCPUs (AMD EPYC).", "r²SCAN-D3 relaxation, 6 runs (80 atoms): 323 to 814 s each on 16 vCPUs (AMD EPYC, Intel Xeon).", "r²SCAN-D3 single point, 6 runs (80 atoms): 10 to 43 s each on 16 vCPUs (AMD EPYC, Intel Xeon).", "HSE06 single point, 6 runs (80 atoms): 30 to 77 s each on 16 vCPUs (AMD EPYC, Intel Xeon)."]}